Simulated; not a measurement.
{"material": "amorphous La₀.₆Al₀.₄O₁.₅ on 4H-SiC", "family": "amorphous insulators on GaN and silicon carbide", "design": {"channel": "4H-SiC", "host": "La", "guest": "Al", "share": 0.4, "nitrogen": 0}, "what": "one periodic stack of amorphous La₀.₆Al₀.₄O₁.₅ and 4H-SiC(0001), with two interfaces", "formula": "Al15La23C120H24O69Si120", "method": "Quenched from the melt with the learned potential PET-MAD, and partly relaxed in r²SCAN with the channel's inner planes held. The barriers use this stack's line-up, HSE06 edges for the channel, and dielectric-dependent PBE0 edges for the vibrating glass. The channel is two mirrored halves, whose backs are capped with hydrogen and face each other across a gap.", "check_against_measurements": {"summary": "Barriers for holes were compared with 18 photoemission values from three groups, mostly of simple oxides on GaN. A change of insulator within one group's values was 0.63 eV off, against 1.03 eV for predicting no change, but among the metal oxides alone it was hardly better than predicting no change. Barriers for electrons failed the same check (1.6 eV off, no better than no change), and oxynitrides, the interface's own dipole and the other properties are unchecked.", "properties": {"barrier for holes": {"bar": "missed, with an error in a change of 0.63 eV, where 0.5 was allowed and predicting no change gives 1.03", "least_change_taken_as_resolved": "0.65 eV"}}, "failed": {"barrier for electrons": "an error in a change of 1.63 eV, against a bar of 0.50 and 1.60 for predicting no change"}}, "known_limit": "Against 12 measured cases on GaN and SiC, ten of this method's conduction edges were within about 0.8 eV, as often high as low. MgO's was about 3 eV too low, and that of an oxide of Al and Ti 1.5 eV too high. So a change in the barrier for electrons between insulators was no better than predicting none.", "caveats": ["By our own rule, a cell is partly crystallised if its cations' strongest Bragg peak is over half a perfect crystal's. Glassy ones have 0.15 to 0.4 of it, and some lie between.", "The hybrid's gaps of these glasses can miss those of real films by about 2 eV either way. Silica's is 9.9 eV against a measured 8.9 (Afanas'ev and Stesmans, 2000), and MgO's barriers on GaN are 2.3 eV for holes and 0.1 for electrons, against a measured 1.2 and 2.8 (Supardan and colleagues, 2019)."], "quench_ps": 13.8, "partly_crystallised": false, "strongest_bragg_peak_of_the_cations": 0.186, "barriers_ev": {"electrons": 0.646, "holes": 2.185}, "r2scan_gap_at_one_k_point_ev": 2.785, "largest_force_left_ev_angstrom": 0.082, "structure_from_learned_potential": {"lattice_angstrom": [[9.228, 5.328, 0.0], [-9.228, 5.328, 0.0], [0.0, 0.0, 45.539]], "sites_fractional": [["Si", 0.9997, 0.4999, 0.601], ["Si", 0.1675, 0.8371, 0.6003], ["Si", 0.0017, 0.0064, 0.6033], ["Si", 0.1699, 0.3397, 0.6004], ["Si", 0.3324, 0.6716, 0.6007], ["Si", 0.3355, 0.1719, 0.6018], ["Si", 0.5021, 0.5032, 0.6018], ["Si", 0.6666, 0.8337, 0.6031], ["Si", 0.5025, 0.0047, 0.6003], ["Si", 0.6694, 0.3382, 0.6021], ["Si", 0.8371, 0.6679, 0.6033], ["Si", 0.8346, 0.1694, 0.6024], ["C", 0.166, 0.6697, 0.5875], ["C", 0.3348, 0.0042, 0.5874], ["C", 0.1684, 0.1711, 0.5885], ["C", 0.3355, 0.5048, 0.5877], ["C", 0.5015, 0.8365, 0.5882], ["C", 0.5012, 0.3366, 0.5883], ["C", 0.6697, 0.6686, 0.589], ["C", 0.8334, 0.0013, 0.589], ["C", 0.6694, 0.1704, 0.5883], ["C", 0.835, 0.5029, 0.5877], ["C", 0.0006, 0.8383, 0.5891], ["C", 0.0013, 0.3341, 0.5876], ["Si", 0.1664, 0.6672, 0.5461], ["Si", 0.3336, 0.0008, 0.5461], ["Si", 0.1667, 0.1672, 0.5466], ["Si", 0.3336, 0.5006, 0.5462], ["Si", 0.5005, 0.8339, 0.5464], ["Si", 0.5002, 0.3339, 0.5466], ["Si", 0.6675, 0.6669, 0.547], ["Si", 0.8333, 0.9999, 0.547], ["Si", 0.6675, 0.1674, 0.5465], ["Si", 0.8333, 0.5007, 0.5465], ["Si", 0.9995, 0.8342, 0.5469], ["Si", 0.9999, 0.333, 0.5462], ["C", 0.1667, 0.5, 0.5328], ["C", 0.3333, 0.8333, 0.5328], ["C", 0.1667, 1.0, 0.5328], ["C", 0.3333, 0.3333, 0.5328], ["C", 0.5, 0.6667, 0.5328], ["C", 0.5, 0.1667, 0.5328], ["C", 0.6667, 0.5, 0.5328], ["C", 0.8333, 0.8333, 0.5328], ["C", 0.6667, 1.0, 0.5328], ["C", 0.8333, 0.3333, 0.5328], ["C", 0.0, 0.6667, 0.5328], ["C", 0.0, 0.1667, 0.5328], ["Si", 0.1667, 0.5, 0.4912], ["Si", 0.3333, 0.8333, 0.4912], ["Si", 0.1667, 1.0, 0.4912], ["Si", 0.3333, 0.3333, 0.4912], ["Si", 0.5, 0.6667, 0.4912], ["Si", 0.5, 0.1667, 0.4912], ["Si", 0.6667, 0.5, 0.4912], ["Si", 0.8333, 0.8333, 0.4912], ["Si", 0.6667, 1.0, 0.4912], ["Si", 0.8333, 0.3333, 0.4912], ["Si", 0.0, 0.6667, 0.4912], ["Si", 0.0, 0.1667, 0.4912], ["C", 0.1667, 0.6667, 0.4773], ["C", 0.3333, 0.0, 0.4773], ["C", 0.1667, 0.1667, 0.4773], ["C", 0.3333, 0.5, 0.4773], ["C", 0.5, 0.8333, 0.4773], ["C", 0.5, 0.3333, 0.4773], ["C", 0.6667, 0.6667, 0.4773], ["C", 0.8333, 0.0, 0.4773], ["C", 0.6667, 0.1667, 0.4773], ["C", 0.8333, 0.5, 0.4773], ["C", 0.0, 0.8333, 0.4773], ["C", 0.0, 0.3333, 0.4773], ["Si", 0.1667, 0.6667, 0.4359], ["Si", 0.3333, 0.0, 0.4359], ["Si", 0.1667, 0.1667, 0.4359], ["Si", 0.3333, 0.5, 0.4359], ["Si", 0.5, 0.8333, 0.4359], ["Si", 0.5, 0.3333, 0.4359], ["Si", 0.6667, 0.6667, 0.4359], ["Si", 0.8333, 0.0, 0.4359], ["Si", 0.6667, 0.1667, 0.4359], ["Si", 0.8333, 0.5, 0.4359], ["Si", 0.0, 0.8333, 0.4359], ["Si", 0.0, 0.3333, 0.4359], ["C", 1.0, 0.5, 0.4222], ["C", 0.1667, 0.8333, 0.4222], ["C", 0.0, 0.0, 0.4222], ["C", 0.1667, 0.3333, 0.4222], ["C", 0.3333, 0.6667, 0.4222], ["C", 0.3333, 0.1667, 0.4222], ["C", 0.5, 0.5, 0.4222], ["C", 0.6667, 0.8333, 0.4222], ["C", 0.5, 1.0, 0.4222], ["C", 0.6667, 0.3333, 0.4222], ["C", 0.8333, 0.6667, 0.4222], ["C", 0.8333, 0.1667, 0.4222], ["Si", 1.0, 0.5, 0.3806], ["Si", 0.1667, 0.8333, 0.3806], ["Si", 0.0, 0.0, 0.3806], ["Si", 0.1667, 0.3333, 0.3806], ["Si", 0.3333, 0.6667, 0.3806], ["Si", 0.3333, 0.1667, 0.3806], ["Si", 0.5, 0.5, 0.3806], ["Si", 0.6667, 0.8333, 0.3806], ["Si", 0.5, 1.0, 0.3806], ["Si", 0.6667, 0.3333, 0.3806], ["Si", 0.8333, 0.6667, 0.3806], ["Si", 0.8333, 0.1667, 0.3806], ["C", 0.1667, 0.6667, 0.3668], ["C", 0.3333, 0.0, 0.3668], ["C", 0.1667, 0.1667, 0.3668], ["C", 0.3333, 0.5, 0.3668], ["C", 0.5, 0.8333, 0.3668], ["C", 0.5, 0.3333, 0.3668], ["C", 0.6667, 0.6667, 0.3668], ["C", 0.8333, 0.0, 0.3668], ["C", 0.6667, 0.1667, 0.3668], ["C", 0.8333, 0.5, 0.3668], ["C", 0.0, 0.8333, 0.3668], ["C", 0.0, 0.3333, 0.3668], ["H", 0.1667, 0.6667, 0.3433], ["H", 0.3333, 0.0, 0.3433], ["H", 0.1667, 0.1667, 0.3433], ["H", 0.3333, 0.5, 0.3433], ["H", 0.5, 0.8333, 0.3433], ["H", 0.5, 0.3333, 0.3433], ["H", 0.6667, 0.6667, 0.3433], ["H", 0.8333, 0.0, 0.3433], ["H", 0.6667, 0.1667, 0.3433], ["H", 0.8333, 0.5, 0.3433], ["H", 0.0, 0.8333, 0.3433], ["H", 0.0, 0.3333, 0.3433], ["Si", 0.0014, 0.4969, 0.9982], ["Si", 0.1666, 0.8308, 0.9974], ["Si", 0.9973, 0.9969, 0.9989], ["Si", 0.1661, 0.3292, 0.9996], ["Si", 0.3371, 0.6661, 0.9989], ["Si", 0.3307, 0.1624, 0.0013], ["Si", 0.4993, 0.5002, 0.0006], ["Si", 0.6674, 0.8312, 0.0025], ["Si", 0.4981, 0.0021, 0.0001], ["Si", 0.6672, 0.3343, 0.0013], ["Si", 0.826, 0.6605, 0.9987], ["Si", 0.8313, 0.1667, 0.9999], ["C", 0.1686, 0.6654, 0.0118], ["C", 0.33, 0.9957, 0.014], ["C", 0.1643, 0.1627, 0.0136], ["C", 0.3323, 0.4988, 0.0134], ["C", 0.4996, 0.8344, 0.0132], ["C", 0.4986, 0.3326, 0.0139], ["C", 0.6655, 0.6639, 0.015], ["C", 0.8335, 0.0001, 0.0138], ["C", 0.665, 0.1666, 0.0141], ["C", 0.8351, 0.4994, 0.0131], ["C", 0.9974, 0.8287, 0.0117], ["C", 0.0002, 0.3317, 0.0133], ["Si", 0.1671, 0.6665, 0.0544], ["Si", 0.3322, 0.9987, 0.0554], ["Si", 0.1659, 0.1658, 0.0553], ["Si", 0.3329, 0.5, 0.0552], ["Si", 0.4993, 0.8335, 0.0553], ["Si", 0.4998, 0.3334, 0.0555], ["Si", 0.6669, 0.666, 0.0559], ["Si", 0.834, 0.0005, 0.0553], ["Si", 0.6664, 0.1667, 0.0555], ["Si", 0.8341, 0.5002, 0.055], ["Si", 0.9996, 0.8324, 0.0544], ["Si", 0.0001, 0.3333, 0.055], ["C", 0.1667, 0.5, 0.069], ["C", 0.3333, 0.8333, 0.069], ["C", 0.1667, 1.0, 0.069], ["C", 0.3333, 0.3333, 0.069], ["C", 0.5, 0.6667, 0.069], ["C", 0.5, 0.1667, 0.069], ["C", 0.6667, 0.5, 0.069], ["C", 0.8333, 0.8333, 0.069], ["C", 0.6667, 1.0, 0.069], ["C", 0.8333, 0.3333, 0.069], ["C", 0.0, 0.6667, 0.069], ["C", 0.0, 0.1667, 0.069], ["Si", 0.1667, 0.5, 0.1106], ["Si", 0.3333, 0.8333, 0.1106], ["Si", 0.1667, 1.0, 0.1106], ["Si", 0.3333, 0.3333, 0.1106], ["Si", 0.5, 0.6667, 0.1106], ["Si", 0.5, 0.1667, 0.1106], ["Si", 0.6667, 0.5, 0.1106], ["Si", 0.8333, 0.8333, 0.1106], ["Si", 0.6667, 1.0, 0.1106], ["Si", 0.8333, 0.3333, 0.1106], ["Si", 0.0, 0.6667, 0.1106], ["Si", 0.0, 0.1667, 0.1106], ["C", 0.1667, 0.6667, 0.1244], ["C", 0.3333, 0.0, 0.1244], ["C", 0.1667, 0.1667, 0.1244], ["C", 0.3333, 0.5, 0.1244], ["C", 0.5, 0.8333, 0.1244], ["C", 0.5, 0.3333, 0.1244], ["C", 0.6667, 0.6667, 0.1244], ["C", 0.8333, 0.0, 0.1244], ["C", 0.6667, 0.1667, 0.1244], ["C", 0.8333, 0.5, 0.1244], ["C", 0.0, 0.8333, 0.1244], ["C", 0.0, 0.3333, 0.1244], ["Si", 0.1667, 0.6667, 0.1659], ["Si", 0.3333, 0.0, 0.1659], ["Si", 0.1667, 0.1667, 0.1659], ["Si", 0.3333, 0.5, 0.1659], ["Si", 0.5, 0.8333, 0.1659], ["Si", 0.5, 0.3333, 0.1659], ["Si", 0.6667, 0.6667, 0.1659], ["Si", 0.8333, 0.0, 0.1659], ["Si", 0.6667, 0.1667, 0.1659], ["Si", 0.8333, 0.5, 0.1659], ["Si", 0.0, 0.8333, 0.1659], ["Si", 0.0, 0.3333, 0.1659], ["C", 1.0, 0.5, 0.1796], ["C", 0.1667, 0.8333, 0.1796], ["C", 0.0, 0.0, 0.1796], ["C", 0.1667, 0.3333, 0.1796], ["C", 0.3333, 0.6667, 0.1796], ["C", 0.3333, 0.1667, 0.1796], ["C", 0.5, 0.5, 0.1796], ["C", 0.6667, 0.8333, 0.1796], ["C", 0.5, 1.0, 0.1796], ["C", 0.6667, 0.3333, 0.1796], ["C", 0.8333, 0.6667, 0.1796], ["C", 0.8333, 0.1667, 0.1796], ["Si", 1.0, 0.5, 0.2212], ["Si", 0.1667, 0.8333, 0.2212], ["Si", 0.0, 0.0, 0.2212], ["Si", 0.1667, 0.3333, 0.2212], ["Si", 0.3333, 0.6667, 0.2212], ["Si", 0.3333, 0.1667, 0.2212], ["Si", 0.5, 0.5, 0.2212], ["Si", 0.6667, 0.8333, 0.2212], ["Si", 0.5, 1.0, 0.2212], ["Si", 0.6667, 0.3333, 0.2212], ["Si", 0.8333, 0.6667, 0.2212], ["Si", 0.8333, 0.1667, 0.2212], ["C", 0.1667, 0.6667, 0.235], ["C", 0.3333, 0.0, 0.235], ["C", 0.1667, 0.1667, 0.235], ["C", 0.3333, 0.5, 0.235], ["C", 0.5, 0.8333, 0.235], ["C", 0.5, 0.3333, 0.235], ["C", 0.6667, 0.6667, 0.235], ["C", 0.8333, 0.0, 0.235], ["C", 0.6667, 0.1667, 0.235], ["C", 0.8333, 0.5, 0.235], ["C", 0.0, 0.8333, 0.235], ["C", 0.0, 0.3333, 0.235], ["H", 0.1667, 0.6667, 0.2585], ["H", 0.3333, 0.0, 0.2585], ["H", 0.1667, 0.1667, 0.2585], ["H", 0.3333, 0.5, 0.2585], ["H", 0.5, 0.8333, 0.2585], ["H", 0.5, 0.3333, 0.2585], ["H", 0.6667, 0.6667, 0.2585], ["H", 0.8333, 0.0, 0.2585], ["H", 0.6667, 0.1667, 0.2585], ["H", 0.8333, 0.5, 0.2585], ["H", 0.0, 0.8333, 0.2585], ["H", 0.0, 0.3333, 0.2585], ["O", 0.9918, 0.9953, 0.9629], ["O", 0.8302, 0.2769, 0.8718], ["Al", 0.7074, 0.132, 0.7988], ["O", 0.3876, 0.5369, 0.747], ["O", 0.6142, 0.102, 0.7075], ["O", 0.2911, 0.5513, 0.8513], ["La", 0.3511, 0.8653, 0.9209], ["O", 0.3867, 0.7264, 0.8018], ["La", 0.8348, 0.3357, 0.925], ["O", 0.1756, 0.3493, 0.6386], ["O", 0.3266, 0.6627, 0.6369], ["O", 0.9886, 0.2265, 0.912], ["O", 0.0671, 0.0788, 0.8516], ["La", 0.1075, 0.0153, 0.6947], ["O", 0.8389, 0.0928, 0.8138], ["O", 0.7301, 0.8967, 0.6999], ["O", 0.3228, 0.9901, 0.6885], ["La", 0.5387, 0.8869, 0.6771], ["O", 0.874, 0.4366, 0.7033], ["O", 0.4549, 0.2486, 0.8582], ["O", 0.3602, 0.6695, 0.9617], ["O", 0.5858, 0.6138, 0.9153], ["O", 0.0043, 0.4921, 0.9624], ["La", 0.707, 0.6887, 0.6767], ["Al", 0.954, 0.0453, 0.7938], ["O", 0.9764, 0.5818, 0.762], ["O", 0.6282, 0.0288, 0.7671], ["O", 0.5813, 0.4702, 0.7058], ["O", 0.0301, 0.7747, 0.8626], ["O", 0.4375, 0.8037, 0.7297], ["La", 0.1729, 0.1515, 0.927], ["O", 0.406, 0.6009, 0.6862], ["La", 0.1907, 0.4814, 0.9272], ["Al", 0.5294, 0.6916, 0.9433], ["La", 0.2312, 0.9878, 0.844], ["O", 0.6568, 0.3336, 0.9643], ["O", 0.5399, 0.8321, 0.9174], ["La", 0.4188, 0.0038, 0.7427], ["O", 0.0125, 0.0352, 0.6396], ["Al", 0.633, 0.4987, 0.9369], ["La", 0.9187, 0.7689, 0.7581], ["O", 0.2629, 0.3567, 0.8948], ["O", 0.7746, 0.5107, 0.9118], ["O", 0.8569, 0.9661, 0.76], ["La", 0.2483, 0.4632, 0.7963], ["O", 0.6662, 0.6168, 0.76], ["La", 0.8333, 0.1214, 0.7269], ["La", 0.8501, 0.8288, 0.8529], ["La", 0.5824, 0.7858, 0.7721], ["O", 0.6577, 0.8271, 0.6388], ["La", 0.9198, 0.5274, 0.8573], ["O", 0.6696, 0.3427, 0.6373], ["O", 0.0632, 0.5708, 0.9035], ["O", 0.9551, 0.8849, 0.8046], ["Al", 0.2564, 0.1506, 0.7705], ["O", 0.1718, 0.8286, 0.9611], ["O", 0.1733, 0.3243, 0.9639], ["O", 0.0026, 0.4957, 0.6362], ["O", 0.3337, 0.1593, 0.6381], ["Al", 0.5157, 0.4721, 0.7412], ["O", 0.0247, 0.1835, 0.6912], ["O", 0.82, 0.1669, 0.9644], ["O", 0.4245, 0.2931, 0.7554], ["O", 0.6655, 0.8193, 0.9667], ["O", 0.3328, 0.0834, 0.7956], ["La", 0.0432, 0.6467, 0.6714], ["O", 0.1803, 0.8501, 0.6369], ["Al", 0.3365, 0.6193, 0.7198], ["O", 0.3762, 0.864, 0.8624], ["O", 0.4876, 0.3157, 0.9224], ["Al", 0.5019, 0.1837, 0.9483], ["Al", 0.0068, 0.1914, 0.6537], ["O", 0.2852, 0.0384, 0.8997], ["La", 0.4819, 0.5064, 0.8674], ["O", 0.8496, 0.6696, 0.6392], ["Al", 0.3401, 0.5173, 0.6523], ["La", 0.64, 0.308, 0.6844], ["La", 0.9754, 0.7358, 0.9247], ["Al", 0.9367, 0.4284, 0.7843], ["O", 0.1776, 0.0129, 0.7429], ["O", 0.7989, 0.6389, 0.9628], ["O", 0.5617, 0.1293, 0.9114], ["La", 0.8022, 0.9897, 0.931], ["O", 0.5892, 0.7902, 0.8482], ["O", 0.9181, 0.9015, 0.9038], ["O", 0.4909, 0.0076, 0.6369], ["O", 0.5077, 0.5165, 0.9645], ["O", 0.7547, 0.3104, 0.7885], ["Al", 0.4564, 0.1963, 0.8934], ["La", 0.0585, 0.2793, 0.8611], ["O", 0.5812, 0.1046, 0.8256], ["O", 0.1283, 0.1917, 0.785], ["La", 0.6358, 0.0312, 0.8652], ["O", 0.4872, 0.5049, 0.638], ["O", 0.8494, 0.1758, 0.6384], ["La", 0.5553, 0.3268, 0.8107], ["O", 0.4234, 0.4385, 0.8154], ["O", 0.1633, 0.5895, 0.7128], ["O", 0.0293, 0.4532, 0.8168], ["O", 0.9482, 0.7777, 0.7016], ["Al", 0.3352, 0.006, 0.6505], ["O", 0.9943, 0.3547, 0.7549], ["Al", 0.3999, 0.735, 0.8412], ["O", 0.7265, 0.5558, 0.8424], ["O", 0.3385, 0.1572, 0.9653], ["O", 0.4938, 0.0215, 0.9639], ["Al", 0.001, 0.4902, 0.7314]]}, "structure_after_r2scan": {"lattice_angstrom": [[9.228, 5.328, 0.0], [-9.228, 5.328, 0.0], [0.0, 0.0, 45.539]], "sites_fractional": [["Si", 0.9994, 0.4988, 0.6008], ["Si", 0.1661, 0.8349, 0.6004], ["Si", 0.0013, 0.0051, 0.603], ["Si", 0.1687, 0.3381, 0.6002], ["Si", 0.3321, 0.6711, 0.6008], ["Si", 0.3349, 0.1713, 0.6017], ["Si", 0.5013, 0.5023, 0.6019], ["Si", 0.6662, 0.8335, 0.6036], ["Si", 0.5022, 0.0041, 0.6005], ["Si", 0.6693, 0.3381, 0.6021], ["Si", 0.8362, 0.6672, 0.6033], ["Si", 0.8344, 0.1687, 0.6023], ["C", 0.1658, 0.6688, 0.5874], ["C", 0.334, 0.003, 0.5875], ["C", 0.1682, 0.1703, 0.5883], ["C", 0.3348, 0.5039, 0.5877], ["C", 0.5013, 0.8362, 0.5883], ["C", 0.5008, 0.3361, 0.5883], ["C", 0.6688, 0.6682, 0.5892], ["C", 0.8328, 0.0003, 0.5889], ["C", 0.669, 0.1699, 0.5884], ["C", 0.8348, 0.5025, 0.5877], ["C", 0.0001, 0.8372, 0.589], ["C", 0.0009, 0.3333, 0.5873], ["Si", 0.1664, 0.667, 0.5462], ["Si", 0.3334, 0.0005, 0.5462], ["Si", 0.1667, 0.1671, 0.5465], ["Si", 0.3335, 0.5004, 0.5462], ["Si", 0.5006, 0.8338, 0.5466], ["Si", 0.5002, 0.3339, 0.5467], ["Si", 0.6674, 0.6668, 0.5472], ["Si", 0.833, 0.9995, 0.5471], ["Si", 0.6675, 0.1673, 0.5467], ["Si", 0.8333, 0.5006, 0.5466], ["Si", 0.9994, 0.8339, 0.5469], ["Si", 0.9998, 0.3328, 0.5462], ["C", 0.1667, 0.5, 0.5328], ["C", 0.3333, 0.8333, 0.5328], ["C", 0.1667, 1.0, 0.5328], ["C", 0.3333, 0.3333, 0.5328], ["C", 0.5, 0.6667, 0.5328], ["C", 0.5, 0.1667, 0.5328], ["C", 0.6667, 0.5, 0.5328], ["C", 0.8333, 0.8333, 0.5328], ["C", 0.6667, 1.0, 0.5328], ["C", 0.8333, 0.3333, 0.5328], ["C", 0.0, 0.6667, 0.5328], ["C", 0.0, 0.1667, 0.5328], ["Si", 0.1667, 0.5, 0.4912], ["Si", 0.3333, 0.8333, 0.4912], ["Si", 0.1667, 1.0, 0.4912], ["Si", 0.3333, 0.3333, 0.4912], ["Si", 0.5, 0.6667, 0.4912], ["Si", 0.5, 0.1667, 0.4912], ["Si", 0.6667, 0.5, 0.4912], ["Si", 0.8333, 0.8333, 0.4912], ["Si", 0.6667, 1.0, 0.4912], ["Si", 0.8333, 0.3333, 0.4912], ["Si", 0.0, 0.6667, 0.4912], ["Si", 0.0, 0.1667, 0.4912], ["C", 0.1667, 0.6667, 0.4773], ["C", 0.3333, 0.0, 0.4773], ["C", 0.1667, 0.1667, 0.4773], ["C", 0.3333, 0.5, 0.4773], ["C", 0.5, 0.8333, 0.4773], ["C", 0.5, 0.3333, 0.4773], ["C", 0.6667, 0.6667, 0.4773], ["C", 0.8333, 0.0, 0.4773], ["C", 0.6667, 0.1667, 0.4773], ["C", 0.8333, 0.5, 0.4773], ["C", 0.0, 0.8333, 0.4773], ["C", 0.0, 0.3333, 0.4773], ["Si", 0.1667, 0.6667, 0.4359], ["Si", 0.3333, 0.0, 0.4359], ["Si", 0.1667, 0.1667, 0.4359], ["Si", 0.3333, 0.5, 0.4359], ["Si", 0.5, 0.8333, 0.4359], ["Si", 0.5, 0.3333, 0.4359], ["Si", 0.6667, 0.6667, 0.4359], ["Si", 0.8333, 0.0, 0.4359], ["Si", 0.6667, 0.1667, 0.4359], ["Si", 0.8333, 0.5, 0.4359], ["Si", 0.0, 0.8333, 0.4359], ["Si", 0.0, 0.3333, 0.4359], ["C", 1.0, 0.5, 0.4222], ["C", 0.1667, 0.8333, 0.4222], ["C", 0.0, 0.0, 0.4222], ["C", 0.1667, 0.3333, 0.4222], ["C", 0.3333, 0.6667, 0.4222], ["C", 0.3333, 0.1667, 0.4222], ["C", 0.5, 0.5, 0.4222], ["C", 0.6667, 0.8333, 0.4222], ["C", 0.5, 1.0, 0.4222], ["C", 0.6667, 0.3333, 0.4222], ["C", 0.8333, 0.6667, 0.4222], ["C", 0.8333, 0.1667, 0.4222], ["Si", 1.0, 0.5, 0.3806], ["Si", 0.1667, 0.8333, 0.3806], ["Si", 0.0, 0.0, 0.3806], ["Si", 0.1667, 0.3333, 0.3806], ["Si", 0.3333, 0.6667, 0.3806], ["Si", 0.3333, 0.1667, 0.3806], ["Si", 0.5, 0.5, 0.3806], ["Si", 0.6667, 0.8333, 0.3806], ["Si", 0.5, 1.0, 0.3806], ["Si", 0.6667, 0.3333, 0.3806], ["Si", 0.8333, 0.6667, 0.3806], ["Si", 0.8333, 0.1667, 0.3806], ["C", 0.1667, 0.6667, 0.3668], ["C", 0.3333, 0.0, 0.3668], ["C", 0.1667, 0.1667, 0.3668], ["C", 0.3333, 0.5, 0.3668], ["C", 0.5, 0.8333, 0.3668], ["C", 0.5, 0.3333, 0.3668], ["C", 0.6667, 0.6667, 0.3668], ["C", 0.8333, 0.0, 0.3668], ["C", 0.6667, 0.1667, 0.3668], ["C", 0.8333, 0.5, 0.3668], ["C", 0.0, 0.8333, 0.3668], ["C", 0.0, 0.3333, 0.3668], ["H", 0.1667, 0.6667, 0.3433], ["H", 0.3333, 0.0, 0.3433], ["H", 0.1667, 0.1667, 0.3433], ["H", 0.3333, 0.5, 0.3433], ["H", 0.5, 0.8333, 0.3433], ["H", 0.5, 0.3333, 0.3433], ["H", 0.6667, 0.6667, 0.3433], ["H", 0.8333, 0.0, 0.3433], ["H", 0.6667, 0.1667, 0.3433], ["H", 0.8333, 0.5, 0.3433], ["H", 0.0, 0.8333, 0.3433], ["H", 0.0, 0.3333, 0.3433], ["Si", 0.0005, 0.4953, 0.9983], ["Si", 0.1657, 0.8294, 0.9975], ["Si", 0.997, 0.9959, 0.9991], ["Si", 0.1658, 0.3279, 0.9998], ["Si", 0.336, 0.6644, 0.9992], ["Si", 0.3303, 0.1613, 0.0015], ["Si", 0.4988, 0.4986, 0.0011], ["Si", 0.6665, 0.8295, 0.0027], ["Si", 0.4974, 0.0006, 0.0004], ["Si", 0.6664, 0.3333, 0.0015], ["Si", 0.8259, 0.6596, 0.9989], ["Si", 0.8303, 0.1649, 0.9999], ["C", 0.1677, 0.664, 0.0119], ["C", 0.3293, 0.9946, 0.0142], ["C", 0.1642, 0.1618, 0.0138], ["C", 0.3317, 0.4975, 0.0137], ["C", 0.4989, 0.8331, 0.0134], ["C", 0.4982, 0.3314, 0.0142], ["C", 0.6652, 0.6629, 0.0153], ["C", 0.8327, 0.9988, 0.0139], ["C", 0.6646, 0.1658, 0.0142], ["C", 0.8345, 0.4982, 0.0132], ["C", 0.9971, 0.8279, 0.0118], ["C", 0.9995, 0.3302, 0.0133], ["Si", 0.167, 0.6662, 0.0543], ["Si", 0.332, 0.9983, 0.0553], ["Si", 0.1658, 0.1655, 0.0552], ["Si", 0.3327, 0.4997, 0.0552], ["Si", 0.4991, 0.8333, 0.0552], ["Si", 0.4997, 0.3332, 0.0555], ["Si", 0.6668, 0.6658, 0.0559], ["Si", 0.8338, 0.0002, 0.0553], ["Si", 0.6663, 0.1666, 0.0554], ["Si", 0.834, 0.4999, 0.0549], ["Si", 0.9995, 0.8321, 0.0543], ["Si", 0.9999, 0.3329, 0.0548], ["C", 0.1667, 0.5, 0.069], ["C", 0.3333, 0.8333, 0.069], ["C", 0.1667, 1.0, 0.069], ["C", 0.3333, 0.3333, 0.069], ["C", 0.5, 0.6667, 0.069], ["C", 0.5, 0.1667, 0.069], ["C", 0.6667, 0.5, 0.069], ["C", 0.8333, 0.8333, 0.069], ["C", 0.6667, 1.0, 0.069], ["C", 0.8333, 0.3333, 0.069], ["C", 0.0, 0.6667, 0.069], ["C", 0.0, 0.1667, 0.069], ["Si", 0.1667, 0.5, 0.1106], ["Si", 0.3333, 0.8333, 0.1106], ["Si", 0.1667, 1.0, 0.1106], ["Si", 0.3333, 0.3333, 0.1106], ["Si", 0.5, 0.6667, 0.1106], ["Si", 0.5, 0.1667, 0.1106], ["Si", 0.6667, 0.5, 0.1106], ["Si", 0.8333, 0.8333, 0.1106], ["Si", 0.6667, 1.0, 0.1106], ["Si", 0.8333, 0.3333, 0.1106], ["Si", 0.0, 0.6667, 0.1106], ["Si", 0.0, 0.1667, 0.1106], ["C", 0.1667, 0.6667, 0.1244], ["C", 0.3333, 0.0, 0.1244], ["C", 0.1667, 0.1667, 0.1244], ["C", 0.3333, 0.5, 0.1244], ["C", 0.5, 0.8333, 0.1244], ["C", 0.5, 0.3333, 0.1244], ["C", 0.6667, 0.6667, 0.1244], ["C", 0.8333, 0.0, 0.1244], ["C", 0.6667, 0.1667, 0.1244], ["C", 0.8333, 0.5, 0.1244], ["C", 0.0, 0.8333, 0.1244], ["C", 0.0, 0.3333, 0.1244], ["Si", 0.1667, 0.6667, 0.1659], ["Si", 0.3333, 0.0, 0.1659], ["Si", 0.1667, 0.1667, 0.1659], ["Si", 0.3333, 0.5, 0.1659], ["Si", 0.5, 0.8333, 0.1659], ["Si", 0.5, 0.3333, 0.1659], ["Si", 0.6667, 0.6667, 0.1659], ["Si", 0.8333, 0.0, 0.1659], ["Si", 0.6667, 0.1667, 0.1659], ["Si", 0.8333, 0.5, 0.1659], ["Si", 0.0, 0.8333, 0.1659], ["Si", 0.0, 0.3333, 0.1659], ["C", 1.0, 0.5, 0.1796], ["C", 0.1667, 0.8333, 0.1796], ["C", 0.0, 0.0, 0.1796], ["C", 0.1667, 0.3333, 0.1796], ["C", 0.3333, 0.6667, 0.1796], ["C", 0.3333, 0.1667, 0.1796], ["C", 0.5, 0.5, 0.1796], ["C", 0.6667, 0.8333, 0.1796], ["C", 0.5, 1.0, 0.1796], ["C", 0.6667, 0.3333, 0.1796], ["C", 0.8333, 0.6667, 0.1796], ["C", 0.8333, 0.1667, 0.1796], ["Si", 1.0, 0.5, 0.2212], ["Si", 0.1667, 0.8333, 0.2212], ["Si", 0.0, 0.0, 0.2212], ["Si", 0.1667, 0.3333, 0.2212], ["Si", 0.3333, 0.6667, 0.2212], ["Si", 0.3333, 0.1667, 0.2212], ["Si", 0.5, 0.5, 0.2212], ["Si", 0.6667, 0.8333, 0.2212], ["Si", 0.5, 1.0, 0.2212], ["Si", 0.6667, 0.3333, 0.2212], ["Si", 0.8333, 0.6667, 0.2212], ["Si", 0.8333, 0.1667, 0.2212], ["C", 0.1667, 0.6667, 0.235], ["C", 0.3333, 0.0, 0.235], ["C", 0.1667, 0.1667, 0.235], ["C", 0.3333, 0.5, 0.235], ["C", 0.5, 0.8333, 0.235], ["C", 0.5, 0.3333, 0.235], ["C", 0.6667, 0.6667, 0.235], ["C", 0.8333, 0.0, 0.235], ["C", 0.6667, 0.1667, 0.235], ["C", 0.8333, 0.5, 0.235], ["C", 0.0, 0.8333, 0.235], ["C", 0.0, 0.3333, 0.235], ["H", 0.1667, 0.6667, 0.2585], ["H", 0.3333, 0.0, 0.2585], ["H", 0.1667, 0.1667, 0.2585], ["H", 0.3333, 0.5, 0.2585], ["H", 0.5, 0.8333, 0.2585], ["H", 0.5, 0.3333, 0.2585], ["H", 0.6667, 0.6667, 0.2585], ["H", 0.8333, 0.0, 0.2585], ["H", 0.6667, 0.1667, 0.2585], ["H", 0.8333, 0.5, 0.2585], ["H", 0.0, 0.8333, 0.2585], ["H", 0.0, 0.3333, 0.2585], ["O", 0.9918, 0.9949, 0.9631], ["O", 0.8314, 0.2712, 0.8715], ["Al", 0.7085, 0.1264, 0.7986], ["O", 0.3807, 0.5303, 0.7462], ["O", 0.6103, 0.0937, 0.7066], ["O", 0.2948, 0.5458, 0.8513], ["La", 0.3524, 0.8602, 0.9217], ["O", 0.4043, 0.7231, 0.8022], ["La", 0.834, 0.3296, 0.9251], ["O", 0.1738, 0.346, 0.6385], ["O", 0.3272, 0.6624, 0.6369], ["O", 0.9872, 0.2195, 0.912], ["O", 0.0696, 0.0715, 0.8524], ["La", 0.1074, 0.0114, 0.6944], ["O", 0.8365, 0.0823, 0.8133], ["O", 0.7008, 0.8704, 0.7033], ["O", 0.3245, 0.9919, 0.6878], ["La", 0.5223, 0.875, 0.6771], ["O", 0.8574, 0.4309, 0.7027], ["O", 0.4554, 0.2364, 0.8584], ["O", 0.359, 0.6655, 0.962], ["O", 0.5857, 0.6077, 0.9161], ["O", 0.0023, 0.4892, 0.9624], ["La", 0.6973, 0.6802, 0.6768], ["Al", 0.9526, 0.0383, 0.7929], ["O", 0.9736, 0.5738, 0.7616], ["O", 0.6302, 0.0312, 0.7659], ["O", 0.5678, 0.4591, 0.7051], ["O", 0.0291, 0.7659, 0.8624], ["O", 0.4137, 0.7931, 0.7296], ["La", 0.172, 0.145, 0.927], ["O", 0.3973, 0.5937, 0.6862], ["La", 0.1898, 0.4766, 0.9276], ["Al", 0.5285, 0.6842, 0.944], ["La", 0.2314, 0.9803, 0.8441], ["O", 0.6542, 0.3329, 0.9644], ["O", 0.5373, 0.8238, 0.9181], ["La", 0.4158, 0.0029, 0.7431], ["O", 0.0124, 0.0329, 0.6392], ["Al", 0.633, 0.4928, 0.9378], ["La", 0.9146, 0.7607, 0.7574], ["O", 0.2626, 0.3518, 0.8956], ["O", 0.7726, 0.504, 0.9123], ["O", 0.8558, 0.9601, 0.7592], ["La", 0.2561, 0.4618, 0.7969], ["O", 0.6605, 0.6088, 0.7593], ["La", 0.8262, 0.1117, 0.7257], ["La", 0.8485, 0.8198, 0.8524], ["La", 0.5814, 0.7847, 0.7675], ["O", 0.6562, 0.8266, 0.6395], ["La", 0.919, 0.5181, 0.8562], ["O", 0.671, 0.3453, 0.6373], ["O", 0.0618, 0.5642, 0.9034], ["O", 0.9563, 0.8795, 0.8036], ["Al", 0.2527, 0.1441, 0.7707], ["O", 0.1698, 0.8265, 0.9612], ["O", 0.1739, 0.3219, 0.9641], ["O", 0.0043, 0.493, 0.636], ["O", 0.3328, 0.1584, 0.6381], ["Al", 0.5085, 0.4645, 0.7408], ["O", 0.02, 0.174, 0.6907], ["O", 0.8176, 0.1626, 0.9644], ["O", 0.4214, 0.2882, 0.7562], ["O", 0.663, 0.815, 0.9671], ["O", 0.3296, 0.0735, 0.795], ["La", 0.0273, 0.6365, 0.6709], ["O", 0.1773, 0.8452, 0.6371], ["Al", 0.3215, 0.6077, 0.7193], ["O", 0.3779, 0.8567, 0.8622], ["O", 0.4864, 0.3095, 0.9222], ["Al", 0.5007, 0.1803, 0.9486], ["Al", 0.006, 0.1874, 0.6532], ["O", 0.2861, 0.0307, 0.9005], ["La", 0.4848, 0.4995, 0.8685], ["O", 0.8472, 0.6687, 0.6393], ["Al", 0.3358, 0.514, 0.6519], ["La", 0.6222, 0.2947, 0.6834], ["La", 0.9737, 0.7273, 0.9243], ["Al", 0.9387, 0.4214, 0.7839], ["O", 0.1754, 0.0077, 0.7427], ["O", 0.7993, 0.6371, 0.9631], ["O", 0.564, 0.1241, 0.9119], ["La", 0.8005, 0.9826, 0.9314], ["O", 0.5935, 0.7819, 0.8508], ["O", 0.9146, 0.8934, 0.9037], ["O", 0.4892, 0.0069, 0.6371], ["O", 0.5077, 0.5129, 0.965], ["O", 0.7588, 0.3087, 0.7912], ["Al", 0.4571, 0.1882, 0.8938], ["La", 0.0628, 0.2734, 0.8612], ["O", 0.5774, 0.092, 0.8246], ["O", 0.1266, 0.1872, 0.7853], ["La", 0.6356, 0.0265, 0.8647], ["O", 0.4847, 0.5034, 0.638], ["O", 0.8505, 0.1746, 0.6382], ["La", 0.5515, 0.3153, 0.8108], ["O", 0.4143, 0.4185, 0.8175], ["O", 0.1477, 0.5723, 0.7112], ["O", 0.037, 0.4494, 0.8158], ["O", 0.9407, 0.775, 0.7017], ["Al", 0.3313, 0.0032, 0.6497], ["O", 0.9789, 0.3404, 0.7533], ["Al", 0.4071, 0.7293, 0.8417], ["O", 0.7239, 0.5461, 0.843], ["O", 0.3385, 0.156, 0.9655], ["O", 0.4925, 0.0193, 0.9643], ["Al", 0.986, 0.4777, 0.7303]]}, "definitions": "The barrier for holes is the channel's valence edge less the insulator's, and that for electrons is the insulator's conduction edge less the channel's. By our own rule, the glass's valence edge passes over one filled level for every 20 anions, which in oxides usually puts it 0.2 to 0.7 eV under the highest, and with nitrogen can put it further. Its conduction edge passes over up to as many empty levels that are spread over fewer than ten atoms.", "run_times": ["r²SCAN and HSE06 on the channel's crystal (8 atoms): 8 s on 16 vCPUs (Intel Xeon).", "melt, quench and vibrations of the glass with PET-MAD, 6 runs (100 atoms): 806 to 864 s each on 4 vCPUs (Intel Xeon).", "r²SCAN relaxation of the glass in the DFT code, 6 runs (100 atoms): 93 to 363 s each on 16 vCPUs (AMD EPYC, Intel Xeon).", "levels of the glass in the DFT code, once with HSE06 and twice with dielectric-dependent PBE0, 6 runs (100 atoms): 216 to 385 s each on 16 vCPUs (AMD EPYC).", "melt and quench of the insulator on the channel with PET-MAD, 10 runs (275 atoms): 606 to 1,588 s each on 16 vCPUs (AMD EPYC, Intel Xeon).", "r²SCAN relaxation of the stack in the DFT code, 10 runs (371 atoms): 227 to 747 s each on 16 vCPUs (AMD EPYC, Intel Xeon)."]}